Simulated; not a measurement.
{"formula": "Ba2Pt4Ga3Ge", "space_group": "P-4m2", "property": "optical response and colour of a metal", "method": {"name": "r²SCAN", "program": "dft", "known_error": "In our tests on 21 metals, its reflectance near 633 nm missed the measured one by 4 percentage points in the median, but by 19 to 28 in copper, TiN and AuAl₂, and in an earlier test by 38 in VN."}, "notes": ["The spectrum is that of independent particles, without local fields or spin–orbit coupling. The free electrons' damping isn't calculated, but taken as 0.1 eV. The transitions between bands are smeared by 0.1 eV, and their lifetimes, which would smooth peaks and dips, are left out.", "A reflectance is a flat surface's at normal incidence, and the colour is that of its mirror reflection in daylight. They and ε are means over polarisations. The film is free-standing and has that mean ε, and the sunlight is AM1.5G. The sphere is far smaller than the wavelength, and a value for a range is a mean over photon energy.", "The lowest plasmon is taken as the first energy at which ε₁ rises through zero with an ε₂ under 2, or under 5 if that zero is sharp. The strongest peak of energy loss can lie far higher. Over 8 eV ε₁ often grazes zero, so the plasmon can be many eV wide, and another zero could have counted. Its energy hasn't been tested against measurement."], "structure": {"cell": {"a": 4.53, "c": 10.216}, "sites": [["Ba", "2g", 0, 0.5, 0.248], ["Pt", "1a", 0, 0, 0], ["Pt", "1b", 0.5, 0.5, 0], ["Pt", "2g", 0, 0.5, 0.6206], ["Ga", "1c", 0.5, 0.5, 0.5], ["Ga", "2g", 0, 0.5, 0.8799], ["Ge", "1d", 0, 0, 0.5]], "relaxed_in": "r²SCAN", "starting_structure": "a calculated one from the Alexandria database"}, "values": {"unscreened_plasma_energy_of_free_electrons_eV": 4.17, "least_unscreened_plasma_energy_over_polarisations_eV": 2.06, "polarisation_of_plasmon_and_onset": "across c", "lowest_plasmon_eV": 12.04, "interband_onset_eV": null, "reflectance_percent": {"450 nm": 42, "550 nm": 65, "633 nm": 66, "650 nm": 66}, "permittivity_at_633_nm": {"ε1": -11, "ε2": 16}, "interband_ε2": {"0.5 eV": 70, "0.75 eV": 38, "1 eV": 39, "1.25 eV": 31, "1.5 eV": 21, "2 eV": 15, "3 eV": 8.0, "5 eV": 5.7}, "plasmonic_quality_−ε1/ε2_at_633_nm": 0.66, "colour_CIELAB": {"L*": 83, "a*": -3, "b*": 18, "C*": 18}, "sunlight_absorbed_by_an_opaque_piece_percent": 36, "daylight_through_a_10_nm_film_percent": 35, "width_of_hyperbolic_range_eV": 0.0, "absorption_of_a_small_sphere_in_water_um2_per_um3": {"400 to 700 nm": 26, "700 to 1350 nm": 5.0}, "mean_interband_ε2_from_800_to_2500_nm": 37}, "ground_state": {"method": "r²SCAN", "program": "dft", "energy_above_hull_meV_per_atom": 53, "magnetic_order": "none"}, "notes_on_the_results": {"notes": ["The free electrons' plasma energy is 4.17 eV (4.9 across c and 2.1 along c). The plasmon is given for light polarised across c, where the crystal conducts best. That polarisation's ε₁ first rises through zero at 4.44 eV, but with an ε₂ of 5.3 that is too damped to count as a plasmon. The lowest zero that is sharp, or has little loss, is the plasmon at 12.04 eV.", "For light polarised across c, the ε₂ of the transitions between bands is already over 1 at 0.3 eV, the lowest energy that is looked at, so no onset is given. A clear window, in which it stays under 1 just above the plasmon, is looked for only where the plasmon lies under 5 eV.", "At 633 nm, depending on the polarisation, it reflects 63% across c and 71% along c, a contrast of 7 points by the unrounded values.", "The absorption of a small sphere of it in water has no strong, clear peak between 0.5 and 5 eV, but rises to 61 μm² per μm³ by 5 eV. The sphere's plasmon needs ε₁ near −3.5 and a small ε₂.", "From 2.79 eV to 4.44 eV, ε₁ is negative for one polarisation and positive for another, and that is the widest of several such stretches. But to count as hyperbolic it has to be larger in size than ε₂ in both, and no such range is 0.05 eV wide. Within that stretch it comes nearest at 2.96 eV, where ε is −2.6 + 9.0i across c and 1.6 + 6.2i along c."]}, "run_times": {"this_property": ["r²SCAN single point with independent-particle optics (10 atoms, 294 k-points, 147-point k-mesh for the optics, 166 bands, k·p interpolation between the k-points): 2.2 min on 4 vCPUs (AMD EPYC)."]}}